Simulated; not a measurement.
{"formula": "MgCoIn5", "space_group": "P4/mmm", "property": "magnetic ground state among collinear orders", "method": {"name": "r²SCAN", "program": "dft", "known_error": "On metals of V to Ni other than oxides and halides in our tests, it told rightly whether a magnet has a net moment or is an antiferromagnet in 82 of 96, made strong magnets' net moments 14% too large on average, and gave moments to 13 of 22 that have no magnetic order. Its competing phases and elements may have used any of our builds. Put on one zero, their energies agreed within 0.13 meV per atom in nine of ten, but about one magnetic run in fifty ended in another state."}, "notes": ["The moments are spins alone, and a site's is that within a sphere whose radius is about 0.4 of its atom's shortest bond.", "r²SCAN puts the magnetic metals Cr, Fe and Co too low in energy beside many of their compounds, so one that has been made can seem unstable, most of all where that element is among its competing phases.", "Plain r²SCAN's moments in the antiferromagnetic metals that we tested were about right where the measured ones are large, but 1 to 2 μB too high where those are about 2 μB or less. Plain r²SCAN also gives moments, small or large, to many metals that have no magnetic order."], "caution": "Some of these results are doubtful; see the notes after them.", "values": {"magnetic_order": "antiferromagnetic", "kind_of_order_is_decided_in_this_method": true, "net_moment_μB_per_formula_unit": 0.0, "site_moments_μB": {"Co": [1.1, -1.1]}, "list_of_orders": [{"order": "the ground state's order (spins opposed in all of the Co–Co pairs at 4.50 Å and none at 7.56 Å)", "energy_meV_per_magnetic_atom": -18.8}, {"order": "parallel spins", "energy_meV_per_magnetic_atom": 0}, {"order": "spins opposed in half of the Co–Co pairs at 4.50 Å and all at 7.56 Å", "energy_meV_per_magnetic_atom": 4.0}, {"order": "spins opposed in all of the Co–Co pairs at 4.50 Å and all at 7.56 Å", "energy_meV_per_magnetic_atom": 7.9}]}, "structure": {"cell": {"a": 4.492, "c": 7.584}, "sites": [["Mg", "1a", 0, 0, 0], ["Co", "1b", 0, 0, 0.5], ["In", "1c", 0.5, 0.5, 0], ["In", "4i", 0, 0.5, 0.3037]], "relaxed_in": "r²SCAN", "starting_structure": "a calculated one from the Alexandria database"}, "ground_state": {"method": "r²SCAN", "program": "dft", "energy_above_hull_meV_per_atom": 71}, "notes_on_the_results": {"notes": ["By their coarse meshes of k-points, the list's energies can be several meV off.", "Spins are opposed in all of the Co–Co pairs at 4.49 Å and in none at 6.35 Å. The spins form alternating (110) layers, 3.2 Å apart.", "This is the lowest state found from seven collinear starts. The list's distances and energies, per Co, are from rougher runs with fewer k-points, on the structure relaxed from parallel spins. With the two compared states relaxed and with the full k-points, this state lies 25 meV per Co below parallel spins. The list leaves out further states, from +14.0 up."]}}